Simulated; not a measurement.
{"formula": "Nb5Ga3", "space_group": "I4/mcm", "property": "orbital make-up of the electronic states", "method": {"name": "r²SCAN, with Löwdin's projections of the states", "program": "our DFT code", "known_error": "In our tests on 61 crystals, our DFT code and VASP agreed within 0.05 eV on a centre and 1 point on a share nine times in ten, but another choice of orbitals often changes a share by 10 to 60% of itself, and typically moves a centre by 0.1 eV, or by 0.3 for an early metal's d and 0.7 for a metal's p."}, "notes": ["Our DFT code projects the states on free atoms' orbitals, made orthogonal by Löwdin's method, and our own script averages over energy, so counts and shares are approximate.", "A shell's centre is the mean energy of the middle 80% of its filled states, over all its element's atoms, and its marks are the means around their 10% and 90% points. Its count includes its share of the bonds, so a formally empty shell has one too.", "Energies are from the Fermi level, and states are counted down to −17 eV. A shell may have gaps between its marks, so its centre is a mean and needn't be a level. Weight in a distant band can pull a mark far out, and the centre too.", "Densities of states are of both spins, and are converged to about 5%, except beside narrow peaks and in dips. Those at the Fermi level are averaged over about 0.1 eV, so beside a steep edge they take in its tail.", "The rest of the states lies in shells that aren't named, such as most elements' outer s, or in no orbital, as between the atoms. Most metals' empty p shells aren't projected on, so their neighbours' counts and shares take in part of that weight."], "structure": {"cell": {"a": 10.318, "c": 5.053}, "sites": [["Nb", "4b", 0, 0.5, 0.25], ["Nb", "16k", 0.0759, 0.2207, 0], ["Ga", "4a", 0, 0, 0.25], ["Ga", "8h", 0.1652, 0.6652, 0]], "relaxed_in": "r²SCAN", "starting_structure": "a calculated one from the Materials Project"}, "values": {"filled_shells": {"Nb 4d": {"electrons_per_atom": 4.2, "centre_eV": -1.93, "lower_mark_eV": -4.9, "upper_mark_eV": -0.5}, "Ga 4s": {"electrons_per_atom": 1.0, "centre_eV": -6.97, "lower_mark_eV": -8.7, "upper_mark_eV": -3.4}, "Ga 4p": {"electrons_per_atom": 2.3, "centre_eV": -2.67, "lower_mark_eV": -5.5, "upper_mark_eV": -1.0}}, "states_at_the_fermi_level_per_eV_per_atom": 0.52, "mean_states_per_eV_per_atom_in_ranges_from_the_fermi_level": {"−1.5 to 0 eV": 0.86, "−0.3 to 0 eV": 0.62, "0 to 0.3 eV": 0.66, "0 to 1.5 eV": 0.58}, "shares_at_the_fermi_level_percent": {"Nb 4d": 85, "Ga 4p": 10, "Ga 4s": 1, "the rest": 5}, "states_at_the_fermi_level_per_eV_per_atom_of_its_element": {"Nb 4d": 0.71, "Ga 4s": 0.016, "Ga 4p": 0.14}}, "ground_state": {"method": "r²SCAN", "program": "our DFT code", "energy_above_hull_meV_per_atom": 10, "magnetic_order": "none"}, "notes_on_the_results": {"notes": ["Within 1.5 eV of the Fermi level the density of states, per eV and atom and averaged over about 0.1 eV, is highest (1.19) at −0.90 eV. It stays above half of that from −2.98 to −0.12 eV, which reaches beyond those 1.5 eV. Within 1.5 eV of the Fermi level it is lowest (0.41) at +0.60 eV."]}, "run_times": {"this_property": ["Our DFT code, r²SCAN single point with density of states (16 atoms, 8×8×8 k-mesh, 15×15×15 k-mesh for the density of states): 62 s on 16 vCPUs (AMD EPYC)."]}}